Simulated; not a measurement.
{"formula": "HgIn2S4", "space_group": "Fd-3m", "property": "Seebeck coefficient against doping and temperature", "of": {"carriers": "holes"}, "method": {"name": "Boltzmann equation at a constant relaxation time, on r²SCAN's bands with spin–orbit coupling", "program": "The DFT code and BoltzTraP2 26.3.1", "known_error": "In our tests on 18 doped crystals with gaps under 1 eV in r²SCAN, it missed 76 measured coefficients by 24 μV/K in the median, and nine in ten by under 100."}, "notes": ["BoltzTraP2 interpolated the bands from 128 k-points that symmetry leaves distinct, and misses further points near the edges by about 3 meV.", "Each mass is that of one parabolic band with as many holes and the same conductivity or Seebeck coefficient. Those are of the holes alone, and count the undoped crystal's own among them.", "While one sign of carrier conducts, the coefficient depends on how the relaxation time changes with energy, and not on its length. The second set of values has scattering in proportion to the density of states, which in doped crystals missed measurements by more, nearly always falling short, and sometimes had the wrong sign.", "Doping only moves the Fermi level in the static crystal's bands, which is crude at 10²¹ per cm³. Phonon drag and polarons are left out, and whether the crystal can be so doped or so heated isn't calculated."], "caution": "Some of these results are doubtful; see the notes after them.", "values": {"net_doping_per_cm3": [1e+18, 1e+19, 1e+20, 1e+21], "seebeck_coefficient_microvolt_per_K": {"300 K": [715, 516, 319, 128], "600 K": [773, 576, 378, 180], "900 K": [114, 600, 417, 220]}, "seebeck_coefficient_with_scattering_by_density_of_states_microvolt_per_K": {"300 K": [672, 474, 279, 105], "600 K": [289, 552, 360, 170], "900 K": [-520, -471, 348, 208]}, "conductivity_over_relaxation_time_1e18_per_ohm_m_s": {"300 K": [0.023, 0.23, 2.3, 19], "600 K": [0.016, 0.16, 1.6, 14], "900 K": [0.027, 0.13, 1.3, 12]}, "undoped_seebeck_coefficient_microvolt_per_K": {"600 K": -601, "900 K": -391}, "undoped_seebeck_coefficient_with_scattering_by_density_of_states_microvolt_per_K": {"600 K": -655, "900 K": -398}, "undoped_conductivity_over_relaxation_time_1e18_per_ohm_m_s": {"600 K": 0.0018, "900 K": 0.06}, "undoped_carriers_of_each_sign_per_cm3": {"600 K": 6600000000000000.0, "900 K": 2.4e+17}, "fermi_level_below_the_valence_band_top_eV": {"300 K": [-0.16, -0.1, -0.04, 0.04], "600 K": [-0.37, -0.25, -0.13, 0.0], "900 K": [-0.6, -0.42, -0.24, -0.05]}, "conductivity_mass_in_electron_masses": {"300 K": [1.2, 1.2, 1.2, 1.5], "600 K": [1.7, 1.7, 1.8, 2.0], "900 K": [2.2, 2.2, 2.2, 2.4]}, "seebeck_mass_in_electron_masses": {"300 K": [5.5, 5.5, 5.5, 4.9], "600 K": [4.4, 4.4, 4.4, 4.0], "900 K": [4.0, 4.0, 4.0, 3.8]}, "highest_power_factor_over_relaxation_time_1e10_W_per_m_K2_s": {"300 K": 36, "600 K": 47, "900 K": 57}, "doping_at_that_power_factor_per_cm3": {"300 K": 5e+20, "600 K": 9e+20, "900 K": 1e+21}, "seebeck_coefficient_at_that_power_factor_microvolt_per_K": {"300 K": 183, "600 K": 190, "900 K": 220}, "gap_of_these_bands_eV": 0.93}, "structure": {"origin_choice": 2, "cell": {"a": 10.943}, "sites": [["Hg", "8a", 0.125, 0.125, 0.125], ["In", "16d", 0.5, 0.5, 0.5], ["S", "32e", 0.2601, 0.2601, 0.2601]], "relaxed_in": "r²SCAN", "starting_structure": "a measured one from the Crystallography Open Database"}, "ground_state": {"method": "r²SCAN", "program": "dft", "energy_above_hull_meV_per_atom": 0, "magnetic_order": "none"}, "notes_on_the_results": {"notes": ["The undoped crystal's own electrons and holes change the coefficient by 10 μV/K or more up to 10¹⁹ per cm³ at 900 K, and the second set's often at heavier doping and lower temperature too. Those values hang on the gap, and on giving electrons and holes the same relaxation time. r²SCAN usually makes a gap too narrow. HSE06 gives these bands a gap of 1.42 eV.", "The bands have a gap of 0.93 eV, against a gap of 0.93 eV without spin–orbit coupling.", "Within 0.3 eV of their top, the valence bands have maxima at a point near k = (0.56, 0.56, 0) (12 valleys), at L (4 valleys, 0.08 eV lower) and at Γ (one valley, shared by 3 bands, 0.29 eV lower). Here k is in the reciprocal axes of the conventional cell. Valleys with a barrier of under 15 meV between them count as one.", "The undoped values hang on the gap, and the coefficient above all on the assumption that electrons and holes have the same relaxation time. At 600 K they hold only for a perfect crystal, since a real one's defects can outnumber so few carriers. At 600 K the coefficient can be tens of μV/K off, since the sums count no state over 18 kT from the Fermi level. At 300 K the gap is too wide for the sums to give them.", "The highest power factor is sought among the dopings of 10¹⁷ to 10²¹ per cm³ that give the coefficient the carriers' own sign, and leave the Fermi level within 0.5 eV of the gap. At 900 K it is still rising at one of those limits.", "The remaining notes are on the crystal's structure and ground state.", "Learned potentials relaxed some other structures of this formula and put them higher, and DFT didn't calculate them, so one may still be lower.", "Without spin–orbit coupling, a narrow gap in r²SCAN of a compound of Sb, Te, Hg or Tl can be too wide as well as too narrow."]}, "run_times": {"this_property": ["r²SCAN+SOC single point with band energies, 4 runs (14 atoms, 4×4×4 k-mesh): from 7 s (bands at 7 k-points) to 27 s (bands at 65 k-points) on 16 vCPUs (AMD EPYC), summing to 67 s.", "BoltzTraP2, band interpolation and Boltzmann transport (14 atoms, 13 bands, 128 irreducible k-points): 6 s on 4 vCPUs (AMD EPYC).", "BoltzTraP2, band interpolation and search for valleys (14 atoms, 13 bands, 128 irreducible k-points): 7 s on 4 vCPUs (AMD EPYC).", "Together these used 19 vCPU-minutes."]}}